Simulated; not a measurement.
{"formula": "MgGa12Al6", "space_group": "R-3m", "property": "plasma frequency and Fermi velocity", "method": {"name": "r²SCAN", "program": "The DFT code and BoltzTraP2 26.3.1", "known_error": "In our tests on 28 metals, its plasma frequencies missed the measured ones by 13% in the median and were mostly too high, most of all in the magnets Fe and FeSn, at 1.7 and 2.6 times the measured."}, "notes": ["BoltzTraP2 interpolated the bands from 3548 irreducible k-points. The sums over the Fermi surface are at 300 K, without spin–orbit coupling. The plasma frequency is Drude's, unscreened. All electrons are taken to have one mean free path λ, which isn't calculated. Correlations that make electrons heavier are left out."], "structure": {"cell": {"a": 11.937, "c": 8.475}, "sites": [["Mg", "3a", 0, 0, 0], ["Ga", "18g", 0.3892, 0, 0.5], ["Ga", "18h", 0.0801, 0.9199, 0.2729], ["Al", "18h", 0.1327, 0.8673, 0.5625]], "relaxed_in": "r²SCAN", "starting_structure": "a calculated one from the Alexandria database"}, "values": {"plasma_frequency_eV": 5.85, "rms_fermi_velocity_1e5_m_per_s": 8.21, "resistivity_times_mean_free_path_1e-16_ohm_m2": 12.6, "lowest_plasma_frequency_eV": 4.51, "highest_plasma_frequency_eV": 6.42, "resistivity_times_mean_free_path_along_best_axis_1e-16_ohm_m2": 10.8, "resistivity_times_mean_free_path_along_worst_axis_1e-16_ohm_m2": 19.0}, "ground_state": {"method": "r²SCAN", "program": "dft", "energy_above_hull_meV_per_atom": 100, "magnetic_order": "none"}, "notes_on_the_results": {"notes": ["The plasma frequency is 6.42 eV in the ab plane and 4.51 along c, with a root mean square of 5.85. On their own k-mesh, these sums have 0.36 states per eV and atom at the Fermi level.", "The resistivity times λ is 10.8 × 10⁻¹⁶ Ω m² in the ab plane and 19.0 along c, with a harmonic mean of 12.6."]}, "run_times": {"this_property": ["r²SCAN single point with band energies, 13 runs (19 atoms, 175 k-points): from 12 s (bands at 34 k-points) to 3.2 min (bands at 1,335 k-points) on 16 vCPUs (Intel Xeon), summing to 17 min.", "BoltzTraP2, band interpolation and Boltzmann transport, 5 runs (19 atoms): from 6 s (8 bands, 34 irreducible k-points) to 17 s (9 bands, 1,335 irreducible k-points) on 4 vCPUs (AMD EPYC), summing to 57 s.", "BoltzTraP2, band interpolation and Boltzmann transport (19 atoms, 9 bands, 3,548 irreducible k-points): 57 s on 32 vCPUs (Intel Xeon).", "Together these used 5.1 vCPU-hours."]}}